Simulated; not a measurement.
{"material": "amorphous As₄₅Se₅₅", "family": "infrared chalcogenide glasses", "design": {"base": "As", "second": "Se", "second_percent": 55, "third": null, "third_percent": 0, "fourth": null, "fourth_percent": 0}, "nominal_atomic_percent": {"As": 45.0, "Se": 55.0}, "method": "One cell of this glass, which learned potentials quenched from the melt and DFT then relaxed. One cell's values scatter about the glass's. The melts were cooled under a load, which was chosen to bring six trial glasses near their measured densities. So fast a quench leaves more disorder than a real glass has, and the composition may really crystallise or unmix. VASP then calculated the cells in r²SCAN+rVV10 at one k-point, without spin. A cell counts as relaxed if no force is over 0.15 eV/Å. A learned potential proposes how the ions follow a strain or a field, and directions in which it slides are pinned. That can leave one cell's modulus a fifth too high. The moduli are Voigt's averages, an upper bound. Neighbours are counted within 0.4 Å of the sum of their covalent radii but not across four-membered rings, and their means are over the atoms. The mean bond length averages each kind of bond's median. The formation energy is from the elements' crystals and molecules, whose runs had their own cutoff and k-meshes, with no correction. The electrons' responses are plain r²SCAN's. The spectrum is of independent electrons on a finer mesh, with the empty bands raised by HSE06's shift. Tauc's line is fitted where α is 100,000 to 400,000 per cm. The index is at 1550 nm, from that spectrum alone. The index leaves out the defects' absorption, below the Tauc gap or under 0.25 eV in r²SCAN. A nearly gapless cell's index can be a fifth from the others'.", "check_against_measurements": {"summary": "Against measurements on chalcogenide films and glasses, this method's mean error, and its root-mean-square error in a change, were: density 3% low and 4% (32 cases, and 1 with no value); Young's modulus 14% low and 20% (32 cases); index 7% high and 11% (18 cases); dielectric constant κ 4% high and 24% (8 cases, and 2 with no value); Tauc gap 22% low and 29% (27 cases). Over amorphous materials of all sorts, they were 1% high and 2% for 50 bond lengths, and 1% high and 13% for 53 coordination numbers. Between like materials the Tauc gap did no better than predicting no change. There were too few cases to judge dielectric constant κ. No formation energy or thermal conductivity was compared.", "properties": {"density": {"bar": "met", "least_change_taken_as_resolved": "10%"}, "Young's modulus": {"bar": "missed, with an error in a change of 20%, against a bar of 13% and 44% for predicting no change", "least_change_taken_as_resolved": "22%"}, "refractive index": {"bar": "missed, with an error in a change of 11%, against a bar of 3.5% and 22% for predicting no change", "least_change_taken_as_resolved": "13%"}, "mean bond length": {"bar": "missed, with an error in a change of 2.7% among films, against a bar of 2% and 22% for predicting no change", "least_change_taken_as_resolved": "4%"}, "mean coordination number": {"bar": "missed, with an error in a change of 13% (15% among films), against a bar of 10% and 69% for predicting no change", "least_change_taken_as_resolved": "17%"}}, "failed": {"Tauc gap, between like materials": "an error in a change of 29%, against a bar of 9% and 24% for predicting no change"}}, "atoms_in_the_cell": {"As": 44, "Se": 54}, "density_g_per_cm3": 4.424, "youngs_modulus_gpa": 15.882, "mean_coordination": 2.429, "mean_bond_length_angstrom": 2.438, "formation_energy_ev_per_atom": -0.019, "static_dielectric_constant": 13.643, "refractive_index": 2.97, "tauc_gap_ev": 1.52, "bulk_modulus_gpa": 13.701, "shear_modulus_gpa": 6.077, "electronic_dielectric_constant": 8.367, "hse06_gap_between_levels_at_gamma_ev": 1.414, "failures": [], "structure_from_the_learned_potential": {"cubic_cell_side_angstrom": 14.211, "positions_angstrom": {"As": [[5.85, 1.036, 11.872], [10.602, 1.183, 11.37], [14.041, 8.802, 10.306], [8.795, 2.8, 12.27], [10.976, 8.262, 0.051], [0.012, 1.85, 11.754], [6.41, 11.503, 5.365], [1.429, 2.273, 4.382], [3.086, 7.672, 12.951], [7.398, 1.447, 13.795], [3.058, 3.315, 1.416], [3.418, 12.115, 7.293], [10.561, 9.521, 10.918], [2.923, 2.954, 13.084], [5.611, 12.753, 2.033], [0.217, 12.808, 13.882], [4.384, 4.558, 9.935], [11.786, 11.444, 4.846], [9.832, 11.331, 8.151], [6.326, 3.521, 0.469], [10.962, 2.811, 7.883], [1.197, 11.936, 4.09], [5.488, 6.779, 5.409], [8.935, 5.842, 8.199], [11.386, 7.483, 3.533], [9.535, 12.423, 4.155], [11.185, 6.768, 11.187], [9.69, 11.825, 1.748], [8.223, 4.531, 1.718], [12.676, 4.165, 4.59], [9.594, 2.559, 5.783], [0.709, 8.476, 3.403], [2.378, 3.678, 7.635], [2.577, 13.824, 13.975], [14.113, 4.001, 8.033], [3.11, 0.379, 4.732], [6.514, 12.058, 9.454], [13.787, 11.879, 8.094], [9.299, 1.254, 2.466], [3.894, 7.974, 2.296], [0.665, 12.241, 11.472], [7.926, 8.738, 7.276], [5.111, 3.349, 4.436], [3.641, 10.472, 10.958]], "Se": [[5.423, 6.171, 3.037], [5.794, 4.605, 6.431], [7.814, 7.334, 5.297], [1.804, 6.93, 1.688], [4.203, 4.88, 12.367], [5.57, 9.846, 6.845], [0.992, 2.206, 2.019], [9.978, 11.874, 10.444], [13.169, 12.884, 3.6], [7.084, 2.645, 10.561], [4.313, 8.126, 10.892], [8.046, 12.858, 7.702], [12.796, 5.69, 2.718], [9.577, 7.684, 1.942], [0.74, 3.876, 12.831], [10.411, 7.601, 7.759], [10.389, 4.741, 5.167], [4.842, 11.038, 3.571], [13.346, 0.683, 13.697], [0.715, 10.369, 5.73], [4.972, 8.109, 0.145], [11.658, 12.792, 6.997], [2.684, 5.834, 8.696], [7.028, 7.217, 8.91], [2.646, 13.677, 11.558], [9.677, 5.1, 10.409], [10.938, 1.236, 4.298], [12.755, 9.691, 8.443], [13.283, 13.348, 10.082], [12.689, 9.768, 12.083], [13.968, 5.527, 6.138], [1.567, 10.373, 2.23], [4.514, 1.556, 2.006], [10.489, 13.971, 1.029], [1.907, 14.019, 6.887], [12.175, 3.004, 11.252], [4.909, 1.448, 5.869], [13.123, 1.983, 7.144], [4.779, 13.528, 8.708], [13.393, 6.479, 10.234], [8.437, 10.346, 4.612], [2.268, 10.593, 8.879], [7.46, 11.604, 0.878], [2.81, 4.206, 4.454], [3.138, 2.533, 9.67], [7.107, 13.216, 11.509], [9.97, 0.983, 9.054], [11.408, 6.001, 13.423], [9.175, 9.152, 12.898], [10.115, 3.088, 1.154], [12.795, 9.15, 2.502], [2.044, 9.926, 12.672], [7.67, 5.367, 13.796], [4.117, 11.99, 0.271]]}}, "structure_relaxed_by_dft": {"cubic_cell_side_angstrom": 14.158, "positions_angstrom": {"As": [[5.862, 0.857, 11.723], [10.377, 1.273, 11.44], [14.097, 8.39, 10.452], [8.585, 2.892, 12.284], [10.751, 8.122, 14.101], [14.076, 1.806, 11.412], [6.536, 11.499, 5.157], [1.587, 1.762, 5.02], [3.241, 7.815, 12.922], [7.344, 1.258, 13.703], [2.503, 2.642, 1.906], [3.456, 12.085, 7.307], [10.702, 9.527, 10.826], [2.064, 3.943, 12.589], [6.044, 12.708, 1.754], [0.574, 13.14, 13.98], [4.395, 4.916, 9.717], [11.717, 11.341, 4.87], [10.077, 11.211, 8.062], [6.019, 3.133, 0.59], [10.894, 2.75, 7.893], [1.19, 11.979, 4.358], [5.403, 6.773, 5.316], [8.71, 5.714, 7.994], [11.316, 7.527, 3.42], [9.585, 12.313, 3.98], [10.73, 6.672, 10.996], [9.965, 11.723, 1.593], [7.854, 4.266, 1.853], [12.621, 4.171, 4.605], [9.535, 2.533, 5.762], [0.61, 8.387, 3.271], [2.204, 3.916, 7.478], [2.963, 13.983, 13.716], [13.938, 3.951, 8.062], [3.493, 0.155, 4.644], [6.728, 11.885, 9.306], [0.113, 11.357, 8.045], [9.321, 1.147, 2.445], [3.911, 8.005, 2.401], [0.609, 12.497, 11.504], [7.884, 8.684, 7.06], [5.179, 3.243, 4.537], [3.728, 10.676, 11.051]], "Se": [[5.181, 5.983, 3.022], [5.575, 4.61, 6.425], [7.735, 7.233, 5.071], [1.803, 7.1, 1.551], [4.135, 5.184, 12.145], [5.589, 9.866, 6.631], [0.574, 1.514, 2.796], [10.328, 11.884, 10.351], [13.166, 12.852, 3.727], [6.886, 2.696, 10.524], [4.647, 8.42, 11.041], [8.22, 12.664, 7.55], [12.781, 5.704, 2.743], [9.429, 7.576, 1.911], [0.475, 5.444, 12.844], [10.277, 7.417, 7.779], [10.295, 4.703, 5.054], [5.037, 11.107, 3.282], [13.826, 1.168, 13.777], [0.602, 10.256, 5.936], [5.016, 8.357, 0.301], [11.725, 12.644, 6.957], [2.554, 6.067, 8.552], [6.786, 7.17, 8.583], [2.654, 13.829, 11.314], [9.286, 4.941, 10.238], [10.932, 1.226, 4.303], [13.088, 9.183, 8.421], [13.209, 13.953, 10.469], [12.781, 9.553, 12.121], [13.774, 5.58, 6.227], [1.676, 10.426, 2.542], [4.19, 0.987, 2.449], [10.662, 13.937, 0.997], [1.772, 13.745, 7.387], [12.004, 3.044, 11.281], [5.045, 1.392, 6.02], [13.047, 1.926, 7.096], [4.951, 13.362, 8.7], [13.06, 6.188, 10.32], [8.48, 10.23, 4.397], [2.456, 10.348, 8.861], [7.758, 11.372, 0.682], [2.692, 3.788, 4.119], [3.35, 2.781, 9.315], [7.386, 13.183, 11.295], [9.851, 0.955, 9.081], [10.815, 5.856, 13.257], [9.127, 9.222, 12.668], [9.878, 3.081, 1.12], [12.727, 9.125, 2.249], [2.112, 10.128, 12.699], [7.022, 5.163, 13.983], [4.366, 12.016, 0.086]]}}, "run_times": ["melt and quench on a learned NEP in LAMMPS, and an anneal on PET-MAD-S 1.6, 6 runs (98 to 102 atoms): 1,092 to 1,535 s each on 4 vCPUs (AMD EPYC).", "r²SCAN+rVV10 relaxation in VASP, 6 runs (98 to 102 atoms): 554 to 2,174 s each on 16 vCPUs (AMD EPYC, Intel Xeon).", "r²SCAN response to a field in VASP, 4 runs (98 to 102 atoms): 1,520 to 2,463 s each on 16 vCPUs (AMD EPYC).", "r²SCAN+rVV10 force constants in VASP, 4 runs (98 to 102 atoms): 531 to 682 s each on 16 vCPUs (AMD EPYC).", "r²SCAN+rVV10 elastic constants in VASP, 6 runs (98 to 102 atoms): 700 to 1,324 s each on 16 vCPUs (AMD EPYC, Intel Xeon).", "HSE06 levels in VASP, 4 runs (98 to 102 atoms): 207 to 293 s each on 16 vCPUs (AMD EPYC, Intel Xeon).", "r²SCAN optical spectrum in VASP, 4 runs (98 to 102 atoms): 321 to 637 s each on 16 vCPUs (AMD EPYC)."]}